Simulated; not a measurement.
{"formula": "Sr2LaAgSe4", "space_group": "P2/m", "property": "electric field gradients and quadrupole couplings", "method": {"name": "r²SCAN+rVV10", "program": "dft", "known_error": "In our tests on 74 crystals, 83 quadrupole couplings of various elements lay typically 10% from the measured ones, and within 25% four times in five, though small ones can be far off."}, "notes": ["The gradients are for atoms at rest. Vzz is the tensor's principal value of largest size. A coupling is the size of eQVzz/h, for the isotope's tabulated quadrupole moment Q (Stone, IAEA, INDC(NDS)-0833, 2021). A site's number counts its element's sites in the structure's order.", "The remaining notes are on the crystal's structure and ground state.", "r²SCAN+rVV10 puts Cu's and Ag's filled d levels too high, so such a compound's gap is typically 0.6 to 1.1 eV too narrow, and can close."], "caution": "Some of these results are doubtful; see the notes after them.", "values": {"sites": {"Ag": {"Vzz_1e21_V_per_m2": 2.45, "asymmetry": 0.26}, "Sr1": {"Vzz_1e21_V_per_m2": -1.42, "asymmetry": 0.08, "isotope": "87Sr", "quadrupole_coupling_size_MHz": 10.5, "highest_NQR_line_MHz": 1.75}, "Sr2": {"Vzz_1e21_V_per_m2": 0.9, "asymmetry": 0.9, "isotope": "87Sr", "quadrupole_coupling_size_MHz": 6.65, "highest_NQR_line_MHz": 1.03}, "La": {"Vzz_1e21_V_per_m2": -4.33, "asymmetry": 0.61, "Vzz_axis": "towards a neighbouring Se", "isotope": "139La", "quadrupole_coupling_size_MHz": 21.5, "highest_NQR_line_MHz": 4.44}, "Se1": {"Vzz_1e21_V_per_m2": -0.92, "asymmetry": 0.75}, "Se2": {"Vzz_1e21_V_per_m2": -4.47, "asymmetry": 0.21}}}, "structure": {"cell": {"a": 7.376, "b": 4.361, "c": 7.502, "beta": 109.86}, "sites": [["Ag", "1a", 0, 0, 0], ["Sr", "1f", 0, 0.5, 0.5], ["Sr", "1g", 0.5, 0, 0.5], ["La", "1e", 0.5, 0.5, 0], ["Se", "2m", 0.2544, 0, 0.7573], ["Se", "2n", 0.2452, 0.5, 0.2365]], "relaxed_in": "r²SCAN+rVV10", "starting_structure": "a calculated one from the Alexandria database"}, "ground_state": {"method": "r²SCAN+rVV10", "program": "dft", "energy_above_hull_meV_per_atom": 89, "magnetic_order": "none"}, "notes_on_the_results": {"notes": ["Where the asymmetry is near 1, Vzz's sign and axis say little."]}, "run_times": {"this_property": ["r²SCAN+rVV10 single point with electric field gradients (8 atoms, 168 k-points): 22 s on 4 vCPUs (AMD EPYC)."]}}